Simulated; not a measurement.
{"formula": "TiVMoIr", "space_group": "F-43m", "property": "relaxed structure and formation energy", "method": {"name": "r²SCAN", "program": "dft", "known_error": "On alloys and other crystals with few anions or none in our tests, it missed measured formation enthalpies by 0.05 eV per atom and volumes by 1.5% on average. Its competing phases and elements may have used any of our builds. Put on one zero, their energies agreed within 0.13 meV per atom in nine of ten, but about one magnetic run in fifty ended in another state."}, "notes": ["A learned potential took the relaxation's first steps, and DFT finished it. No distortion of lower symmetry was looked for, except any that an order of spins or orbitals brings, so the crystal may be unstable against one.", "The hull is built from a list of measured and predicted phases of these elements, in the same method. Most of those were relaxed by a learned potential and then loosely by DFT, which in a few left the potential's cell as it was.", "In our tests the cohesive energies of 22 transition metals missed by 0.4 eV per atom on average, and a compound carries its elements' errors in proportion.", "The states at the Fermi level are averaged over about 0.1 eV.", "The formation energy is relative to ω-Ti (lower in r²SCAN than its usual form), bcc V, bcc Mo and fcc Ir.", "Our list of phases has no other structure of this formula, so none was compared."], "values": {"formation_energy_eV_per_atom": -0.59, "energy_above_hull_meV_per_atom": 9, "cohesive_energy_eV_per_atom": 6.12, "band_gap_eV": 0.0, "states_at_fermi_level_per_eV_per_atom": 0.26, "unenhanced_sommerfeld_coefficient_mJ_per_K2_per_mol_of_atoms": 0.6, "density_g_per_cm3": 11.14, "volume_Å3_per_atom": 14.42, "magnetic_order": "none", "formation_energy_with_spin_orbit_eV_per_atom": -0.596, "band_gap_with_spin_orbit_eV": 0.0, "states_at_fermi_level_with_spin_orbit_per_eV_per_atom": null, "dimensions_of_bonding": 3, "is_polar": false, "nearest_neighbours_Å": {"Ti–Ir": 2.66, "Ti–Mo": 2.66, "V–Mo": 2.66}, "neighbours": {"Ti": "4 Mo at 2.66 Å, 4 Ir at 2.66 Å and 6 V at 3.07 Å", "V": "4 Mo at 2.66 Å, 4 Ir at 2.66 Å and 6 Ti at 3.07 Å", "Mo": "4 Ti at 2.66 Å, 4 V at 2.66 Å and 6 Ir at 3.07 Å", "Ir": "4 Ti at 2.66 Å, 4 V at 2.66 Å and 6 Mo at 3.07 Å"}, "lowest_mixture_of_other_formulas": [{"formula": "Ti4MoIr3", "space_group": "I4/mmm", "share_of_atoms": 0.5, "formation_energy_eV_per_atom": -0.863, "structure_is_from": "Alexandria"}, {"formula": "V3Ir", "space_group": "Pm-3n", "share_of_atoms": 0.25, "formation_energy_eV_per_atom": -0.563, "structure_is_from": "the Materials Project"}, {"formula": "V2Mo7", "space_group": "P-3m1", "share_of_atoms": 0.188, "formation_energy_eV_per_atom": -0.098, "structure_is_by_analogy": true}, {"formula": "VMo2", "space_group": "I4/mmm", "share_of_atoms": 0.062, "formation_energy_eV_per_atom": -0.131, "structure_is_from": "Alexandria"}], "energy_above_that_mixture_meV_per_atom": 9}, "structure": {"cell": {"a": 6.133}, "sites": [["Ti", "4a", 0, 0, 0], ["V", "4b", 0.5, 0.5, 0.5], ["Mo", "4c", 0.25, 0.25, 0.25], ["Ir", "4d", 0.75, 0.75, 0.75]], "relaxed_in": "r²SCAN", "before_relaxation": {"source": "a calculated one from the Alexandria database", "space_group": "F-43m", "cell": {"a": 6.167}, "sites": [["Ti", "4a", 0, 0, 0], ["V", "4b", 0.5, 0.5, 0.5], ["Mo", "4c", 0.25, 0.25, 0.25], ["Ir", "4d", 0.75, 0.75, 0.75]]}}, "notes_on_the_results": {"notes": ["The values with spin–orbit coupling rest on a further run, with no atom moved. All the others leave it out. The states vary steeply with energy near the Fermi level, so their average can be far from the density at that level itself.", "No lower state came from starting with parallel spins.", "It has no gap, as the valence and conduction bands overlap, by at least 0.52 eV.", "With spin–orbit coupling it has no gap, as the valence and conduction bands overlap by at least 0.15 eV. Without it there is none, as they overlap by at least 0.52 eV. The two overlaps come from different k-points, so a change in them needn't all be the coupling's."]}, "run_times": {"relaxation_and_ground_state": ["The learned potential PET-OMat, first guess at the structure, which DFT may not use (4 atoms): 10 s on 4 vCPUs (AMD EPYC).", "r²SCAN single point, 4 runs (4 atoms): from 5 s (8×8×8 k-mesh, light settings) to 7 s (8×8×8 k-mesh, spin-polarised, light settings) on 4 vCPUs (AMD EPYC), summing to 25 s.", "r²SCAN relaxation, 2 runs (4 atoms): 9 s (9×9×9 k-mesh, 4 steps) and 12 s (15×15×15 k-mesh, 3 steps) on 4 vCPUs (AMD EPYC).", "r²SCAN single point with band energies, 4 runs (4 atoms, 9×9×9 k-mesh): from 5 s (bands at 6 k-points) to 11 s (bands at 415 k-points) on 4 vCPUs (AMD EPYC), summing to 29 s.", "r²SCAN single point with density of states (4 atoms, 13×13×13 k-mesh): 11 s on 4 vCPUs (AMD EPYC).", "r²SCAN+SOC single point with density of states (4 atoms, 13×13×13 k-mesh): 10 s on 16 vCPUs (AMD EPYC).", "r²SCAN+SOC single point with band energies (4 atoms, 13×13×13 k-mesh, bands at 10 k-points): 15 s on 4 vCPUs (AMD EPYC).", "Together these used 10 vCPU-minutes."]}}